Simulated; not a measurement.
{"formula": "CoCr4Te8", "space_group": "P-3m1", "property": "electric field gradients and quadrupole couplings", "method": {"name": "r²SCAN", "program": "dft", "known_error": "In our tests on 74 crystals, none a known magnet or with a U, 83 quadrupole couplings lay typically 10% from the measured ones, but small ones can be far off, and in four salts with nearly degenerate d orbitals Fe's Mössbauer splittings were mostly 1.6 to 3 times too large."}, "notes": ["Spin–orbit coupling is left out, which can move the gradients at and beside Te. In our tests it moved some heavy elements' by next to nothing, and Bi's in Bi₂Se₃ by over half.", "The gradients are those of the magnetic state, whose order, uneven filling of the orbitals or slight distortion can give a site a gradient or an asymmetry that the structure's symmetry forbids.", "The remaining notes are on the crystal's structure and ground state.", "r²SCAN can give a metal moments that are too large, or that the real one lacks, and can choose the wrong order."], "caution": "Some of these results are doubtful; see the notes after them.", "structure": {"cell": {"a": 7.936, "c": 5.998}, "sites": [["Co", "1a", 0, 0, 0], ["Cr", "1b", 0, 0, 0.5], ["Cr", "3e", 0.5, 0, 0], ["Te", "2d", "1/3", "2/3", 0.2487], ["Te", "6i", 0.162, 0.838, 0.7643]], "relaxed_in": "r²SCAN", "starting_structure": "a calculated one, made by putting other elements into a structure from the Materials Project or the Crystallography Open Database and relaxing it with the learned potential PET-OMat"}, "values": {"sites": null}, "ground_state": {"method": "r²SCAN", "program": "dft", "energy_above_hull_meV_per_atom": 38, "magnetic_order": "ferromagnetic"}, "notes_on_the_results": {"notes": ["The gradients are for atoms at rest. Vzz is the tensor's principal value of largest size, in 10²¹ V/m², and η its asymmetry. C_Q is the size of eQVzz/h, for ⁵⁹Co, which has spin 7/2 and Q = +420 mb (Stone, IAEA, INDC(NDS)-0833, 2021). A site's number counts its element's sites in the structure's order. None is given as a value, since a gradient at Co didn't settle.", "The gradient at Co didn't settle, since its Vzz of about −0.09 changes by 0.05 on a coarser mesh of k-points.", "Vzz at other sites: Cr1 −1.70, Cr2 −1.34, Te1 −2.63, Te2 −11.2.", "At another element's site that isn't called unsure, a coarser mesh of k-points may change the gradient by up to a quarter, or by 0.04 × 10²¹ V/m² where it is small."]}, "run_times": {"this_property": ["r²SCAN single point with electric field gradients, 2 runs (13 atoms, spin-polarised): 54 s (432 k-points) and 78 s (704 k-points) on 16 vCPUs (AMD EPYC)."]}}